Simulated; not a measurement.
{"fragment": "CH3OH", "formula": "CH4O", "covered_by": "Br*, 7 in the cell, or 6.2 a nm²", "face": "Mo(110)", "about": "Part of a network of reactions for the thermal atomic layer deposition of Mo on itself. The slab was cut from the crystal at rev-vdW-DF2's lattice (a = 3.149 Å), and is 6.7 Å thick, with its lowest 50% of atoms held. In rev-vdW-DF2's tests of this slab with Cl, CO and an adatom, a finer k-mesh than the energies' moved an energy of adsorption by up to 0.03 eV (1.5%), a wider cell (where the site was the same) by 0.02 eV (0.8%), and more held layers by 0.02 eV (0.9%), where the percentages are of those energies' mean size. ", "method": "Plane-wave PAW DFT in our DFT code. rev-vdW-DF2 made the structures and vibrations, from starts that learned potentials proposed, and r²SCAN+rVV10, optB88-vdW and RPBE are single points on those structures. optB88-vdW is close kin to rev-vdW-DF2, so their agreement shows little. RPBE has no dispersion, so it binds large fragments too weakly, to the slab and to each other. A star marks what is adsorbed. Energies are electronic, with no zero-point energy unless they say so. PET-MAD ran with D3 dispersion. The slab is Mo64, with its lowest 32 atoms held, in a cell of 1.12 nm² by 25 Å, with a dipole correction. Its k-mesh is 2×2 shifted for structures and 3×3 for energies, which are extrapolated from a Gaussian smearing of 0.2 eV. Each energy had a search for lower electronic states. rev-vdW-DF2's also tested for a magnet, and the other methods have spin only where it found one. In a bond or a structure the slab's atoms are marked (s) and the layer's (l), and z is from the slab's highest atom under the layer alone. Atoms count as bonded within 1.22 times the sum of their covalent radii plus 0.1 Å, and hollows of different stacking aren't told apart. Wavenumbers are with the slab held still, so by the reduced mass the stretch of a bond to one of its atoms is too low, by up to about half where that atom is much the lighter. The layer is held still too, so the stretch of a heavy atom's bond to one of its light atoms can be several times too low. The layer's copies are spectators, and whatever the equation names is added to them. Every structure has that same count, which stay whole on the slab but are arranged anew, and its energy is taken against the layer alone, as its own search arranged it, which needn't be the lowest way. What is added can squeeze the spectators into the rest of a small cell, which can cost more than on a wide face at this coverage. Only a metal atom that is added, bare or in a complex, may bond to spectators, and not if one of its ligands is their like. Any other bond to one counts as another species, and so as another step. Whether such a layer would form, or last at a process's temperature, isn't tested here.", "the_layer_alone_in_rev-vdW-DF2": {"copies_by_their_bonds": {"Br to 3 Mo": 6, "Br to 4 Mo": 1}}, "known_errors": ["Against 9 binding energies of H, O and small molecules on Ru, Rh and Ir, derived from measurements, the mean absolute error was 0.33 eV (29% of the mean size) in rev-vdW-DF2, 0.49 (43%) in r²SCAN+rVV10, 0.33 (29%) in optB88-vdW and 0.29 (25%) in RPBE. In rev-vdW-DF2, all of them were too strong. RPBE's error is mostly that of NH₃ and two alkanes, which it binds too weakly or not at all. In rev-vdW-DF2, 7 differences between them of over 0.2 eV (0.61 on average) were 25% off, and 100% had the right sign. So rev-vdW-DF2 missed our pass mark (0.2 eV and 25%, with differences under 50% off and 85% right in sign). Trends between faces are barely tested. No measured case had a halogen, a precursor or a large ligand, or was on Mo or a compound.", "That check is of clean faces. Among spectators only two values were checked, water's binding among O on Ru and CO's barrier to burning among O on Rh (with 0.44 of a layer, against the measured 0.5), and the mean absolute error was 0.18 eV (20% of the mean size) in rev-vdW-DF2, 0.33 (37%) in r²SCAN+rVV10, 0.18 (21%) in optB88-vdW and 0.27 (30%) in RPBE. These are too few for a pass.", "A lower arrangement may exist. A fragment that is no step's reactant has seldom had such a start.", "Of 161 random states and tops on covered faces, a search twice as long from another seed found one lower by over 0.1 eV for 29 (18%), by 1.12 eV at most, and only a higher one for 25. It found one for 1 of the 2 that had none.", "In 14 random cases with no spin in the narrower cells, VASP's r²SCAN+rVV10 gave the saddles' heights over their two ends within 0.008 eV of this program's on average (1.0% of their mean size), and 0.04 eV at worst."], "search": "The learned potential PET-MAD relaxed 72 starts, and then 32 changes to the lowest. Another learned potential relaxed the lowest again. DFT relaxed 4 of the proposed structures.", "reaction": "CH3OH(g) → CH3OH*", "its_energy_eV": {"covered": {"rev-vdW-DF2": -0.82, "r²SCAN+rVV10": -0.93, "optB88-vdW": -0.9, "RPBE": -0.04, "range": "0.89 eV, 132% of their mean size (0.11 eV without RPBE)", "signs": "agree"}, "clean": {"rev-vdW-DF2": -0.84, "r²SCAN+rVV10": -0.96, "optB88-vdW": -0.87, "RPBE": -0.27}}, "rise_from_the_clean_face_eV": {"rev-vdW-DF2": 0.02, "r²SCAN+rVV10": 0.03, "optB88-vdW": -0.03, "RPBE": 0.24, "range": "0.27 eV, of values near zero (0.06 eV without RPBE)", "signs": "too near zero to tell"}, "in_rev-vdW-DF2": {"bonded": "O to 1 Mo", "bonded_on_the_clean_face": "O to 1 Mo", "bonds_to_the_slab_Å": {"O5–Mo(s)": [2.26]}, "own_bonds_Å": {"C1–H2": 1.1, "C1–H3": 1.1, "C1–H4": 1.09, "C1–O5": 1.45, "O5–H6": 0.98}, "bader_charge_e": -0.01, "bader_charges_e": {"C1": 0.45, "H2": 0.03, "H3": 0.03, "H4": 0.04, "O5": -1.12, "H6": 0.57}, "work_function_eV": {"the_layer_alone": 4.38, "with_it": 4.02}, "wavenumbers_cm-1": "89 121 128 168 176 274 454 976 1075 1131 1324 1413 1429 1441 2934 3009 3060 3407", "to_the_nearest_spectators_Å": ["H6–Br(l) 2.34", "H4–Br(l) 2.98", "H4–Br(l) 2.99"], "structure_Å": "C1 0.00 0.00 3.20; H2 -0.50 -0.04 4.18; H3 0.65 -0.88 3.06; H4 0.59 0.92 3.11; O5 -1.01 0.05 2.17; H6 -1.72 -0.60 2.36; Mo(s) -0.86 0.19 -0.08; Br(l) -3.80 -1.65 2.13; Br(l) 3.35 0.95 2.01; Br(l) -0.17 3.61 2.05"}, "run_times": ["a search for a fragment's layers with the learned potential PET-MAD (78 atoms): 1,186 s on 16 vCPUs (AMD EPYC).", "anneals by molecular dynamics, and relaxations with a learned potential, and not DFT (71 atoms): 87 s on one shared H100.", "relaxations with a learned potential, and not DFT, 2 runs (71 to 77 atoms): 1 to 3 s each on one shared H100.", "rev-vdW-DF2 relaxation of a slab in our DFT code, 9 runs (71 to 77 atoms): 37 to 362 s each on 16 vCPUs (AMD EPYC, Intel Xeon).", "rev-vdW-DF2 single point on a slab in our DFT code, with a search for lower electronic states, 4 runs (71 to 77 atoms): 45 to 332 s each on 16 vCPUs (AMD EPYC).", "a search for a fragment's poses with the learned potential PET-MAD (70 atoms): 112 s on 16 vCPUs (AMD EPYC).", "a search for a fragment's poses among spectators with the learned potential PET-MAD (77 atoms): 632 s on 16 vCPUs (Intel Xeon).", "r²SCAN+rVV10 single point on a slab in our DFT code, with a search for lower electronic states, 2 runs (71 to 77 atoms): 154 to 433 s each on 16 vCPUs (AMD EPYC, Intel Xeon).", "optB88-vdW single point on a slab in our DFT code, with a search for lower electronic states, 2 runs (71 to 77 atoms): 60 to 116 s each on 16 vCPUs (AMD EPYC, Intel Xeon).", "RPBE single point on a slab in our DFT code, with a search for lower electronic states, 2 runs (71 to 77 atoms): 45 to 209 s each on 16 vCPUs (AMD EPYC, Intel Xeon).", "rev-vdW-DF2 force constants of an adsorbate by finite differences in our DFT code (77 atoms): 774 s on 16 vCPUs (Intel Xeon)."]}